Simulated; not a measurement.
{"formula": "K2BiNpO6", "space_group": "Fm-3m", "property": "Bader charges", "method": {"name": "r²SCAN, with Bader's analysis of the density", "program": "our DFT code", "known_error": "In our tests on over 100 crystals, our DFT code's and VASP's mean charges of an element differed by 0.01 e in the median, and by about 0.3 e at most, in perchlorates, where our DFT code's match a calculation with all the electrons."}, "notes": ["A Bader charge is not an oxidation state: in a salt it's usually smaller, and in an alloy it also counts how the atoms share the space.", "Our own script averages the atoms' charges, and gives any maximum of the density on a bond between two like atoms of a non-metal or metalloid to those atoms.", "The values leave out spin–orbit coupling.", "The remaining notes are on the crystal's structure and ground state.", "Where empty 5f levels set the gap, that in r²SCAN can be far narrower than a hybrid functional's, and we haven't tested it against measurement.", "With spin–orbit coupling a gap in r²SCAN is usually too narrow, so it needn't be nearer the real one than the gap without."], "values": {"mean_charges_e": {"K": 0.87, "Bi": 2.06, "Np": 2.9, "O": -1.12}, "mean_basin_volumes_Å3": {"K": 19.0, "Bi": 17.0, "Np": 13.1, "O": 15.7}}, "structure": {"cell": {"a": 8.655}, "sites": [["K", "8c", 0.25, 0.25, 0.25], ["Bi", "4a", 0, 0, 0], ["Np", "4b", 0.5, 0.5, 0.5], ["O", "24e", 0.2669, 0, 0]], "relaxed_in": "r²SCAN", "starting_structure": "a calculated one from the Alexandria database"}, "ground_state": {"method": "r²SCAN", "program": "our DFT code", "energy_above_hull_meV_per_atom": 36, "magnetic_order": "none"}, "run_times": {"this_property": ["Our DFT code, r²SCAN single point with Bader charges (10 atoms, 6×6×6 k-mesh): 10 s on 4 vCPUs (Intel Xeon)."]}}